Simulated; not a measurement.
{"formula": "TlCaFe2Br8", "space_group": "P1", "property": "effective masses", "method": {"name": "r²SCAN+U+rVV10 without spin–orbit coupling or phonons, as the bare bands' conductivity masses, averaged over each edge's carriers at 300 K", "program": "The DFT code and BoltzTraP2 26.3.1"}, "notes": ["A carrier's mass is the harmonic mean over directions.", "The distance to the next band is the least at one k-point, among the states within 0.1 eV of the edge.", "Spin–orbit coupling on its heavy atoms can change the masses markedly.", "The moments are held in their order, which a real crystal may have lost at 300 K. Another order, even of nearly the same energy, can halve or double a heavy mass.", "Values are capped at 50 mₑ. A heavier mass is only rough, and the interpolation's noise can make it far too light.", "These masses can depend strongly on the U, and with the same U two codes differed by a quarter in one of our tests. Real carriers in such a crystal may hop as small polarons, which are left out.", "The remaining notes are on the crystal's structure and ground state.", "In our tests on five chlorides and bromides, the gap in r²SCAN with a U was up to 1.5 eV too narrow.", "r²SCAN+U+rVV10 can choose the wrong magnetic order, or give one to a crystal that really has none.", "With a U, an order of the d orbitals can distort a crystal far more than it really does."], "caution": "Some of these results are doubtful; see the notes after them.", "values": {"electron_mass_mₑ": "over 50", "electron_masses_by_direction_mₑ": {"at 3° from a": 33, "at 3° from the normal to the ac plane": 46, "at 2° from the normal to the ab plane": "over 50"}, "electron_density_of_states_mass_mₑ": 16, "effective_density_of_conduction_states_at_300_K_per_cm3": 1.6e+21, "distance_to_the_next_conduction_band_of_its_spin_eV": 0.02, "hole_mass_mₑ": "over 50", "hole_masses_by_direction_mₑ": {"at 3° from b": "over 50", "at 25° from the normal to the bc plane": "over 50", "at 18° from [111]": "over 50"}, "hole_density_of_states_mass_mₑ": 17, "effective_density_of_valence_states_at_300_K_per_cm3": 1.8e+21, "distance_to_the_next_valence_band_of_its_spin_eV": 0.64}, "structure": {"cell": {"a": 6.71, "b": 6.773, "c": 9.734, "alpha": 90.14, "beta": 91.73, "gamma": 119.04}, "sites": [["Tl", "1a", 0, 0, 0], ["Ca", "1a", 0.0979, 0.0597, 0.4421], ["Fe", "1a", 0.4084, 0.713, 0.1897], ["Fe", "1a", 0.7792, 0.401, 0.7037], ["Br", "1a", 0.0601, 0.7038, 0.2718], ["Br", "1a", 0.1162, 0.409, 0.6289], ["Br", "1a", 0.415, 0.3688, 0.2612], ["Br", "1a", 0.4527, 0.7507, 0.9455], ["Br", "1a", 0.4541, 0.0639, 0.6249], ["Br", "1a", 0.7501, 0.0649, 0.2754], ["Br", "1a", 0.7675, 0.7297, 0.6307], ["Br", "1a", 0.7889, 0.4035, 0.9419]], "relaxed_in": "r²SCAN+U+rVV10 (U = 2.5 eV on Fe)", "starting_structure": "a calculated one from the Alexandria database"}, "ground_state": {"method": "r²SCAN+U+rVV10", "program": "dft", "energy_above_hull_meV_per_atom": 69, "magnetic_order": "antiferromagnetic"}, "notes_on_the_results": {"notes": ["Electrons: 33.3 mₑ at 3° from a, 46.0 at 3° from the normal to the ac plane and 610 at 2° from the normal to the ab plane, with a harmonic mean of 56. Their density-of-states mass, with all bands and valleys, is 15.7 mₑ. At the edge's own wavevector, the next band of its spin lies 0.02 eV higher. Among the states within 0.1 eV of the edge, that vertical distance is no smaller.", "Holes: 110 mₑ at 3° from b, 160 at 25° from the normal to the bc plane and 180 at 18° from [111], with a harmonic mean of 140. Their density-of-states mass, with all bands and valleys, is 17.3 mₑ. At the edge's own wavevector, the next band of its spin lies 0.72 eV lower. Among the states within 0.1 eV of the edge, that vertical distance falls to about 0.64 eV.", "The magnetic cell is twice as large as the crystal's primitive cell. That folds the bands, so the next band can be the same one, brought from another wavevector.", "The remaining notes are on the crystal's structure and ground state.", "The crystal's relaxation moved far from the starting structure.", "The crystal's relaxation began in space group P-3 with 12 atoms in the primitive cell, and didn't keep that symmetry."], "on_the_method": {"known_error": "We have no test on magnets or on bands as narrow as its electrons' and holes', whose masses depend strongly on the functional and the U, and whose real carriers often hop as small polarons."}}, "run_times": {"this_property": ["r²SCAN+U+rVV10 single point with band energies, 5 runs (24 atoms, 48 k-points, spin-polarised): from 54 s (bands at 1 k-point) to 6.3 min (bands at 320 k-points) on 16 vCPUs (Intel Xeon), summing to 17 min.", "BoltzTraP2, band interpolation and Boltzmann transport (24 atoms, 12 bands, 37 irreducible k-points): 6 s on 4 vCPUs (Intel Xeon).", "Together these used 4.4 vCPU-hours."]}}